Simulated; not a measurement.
{"formula": "Ca9O2F14", "space_group": "P-3", "property": "shifts of the vibrations at Γ with pressure", "method": {"name": "harmonic modes at Γ, from force constants by perturbation theory in r²SCAN, in cells with 2% less and more volume, with the shape and atoms relaxed", "program": "The DFT code, with our own scripts for the modes and their slopes", "known_error": "In our tests on 14 insulators without moments, half of 62 measured slopes, all under 10 cm⁻¹ per GPa, were met within 0.4, and nine in ten within 1.1."}, "notes": ["A Grüneisen parameter is −d ln ν/d ln V, and a slope is that times the frequency over the bulk modulus, both at zero pressure and 0 K.", "In our tests, two codes' Grüneisen parameters differed by up to 0.15 for lines above 170 cm⁻¹, and mostly by up to 0.4 for those from 90 to 150, and none under 90 was compared. For a line near 90 cm⁻¹ that pressure softens fast, they were −5.9 and −4.4.", "Polar modes are taken at their transverse frequencies.", "The remaining notes are on the crystal's structure and ground state.", "The gap of a halide in r²SCAN is typically 25 to 35% too narrow, by our tests."], "structure": {"cell": {"a": 6.71, "c": 9.316}, "sites": [["Ca", "1a", 0, 0, 0], ["Ca", "2d", "1/3", "2/3", 0.0259], ["Ca", "6g", 0.0464, 0.3489, 0.3385], ["O", "2d", "1/3", "2/3", 0.2572], ["F", "2c", 0, 0, 0.2553], ["F", "6g", 0.043, 0.6878, 0.9088], ["F", "6g", 0.0613, 0.3761, 0.5901]], "relaxed_in": "r²SCAN", "starting_structure": "a calculated one from the Alexandria database"}, "values": {"highest_mode_slope_cm-1_per_GPa": 6.6, "highest_mode_gruneisen_parameter": 1.01, "least_gruneisen_parameter_of_modes_from_50_cm-1": 0.2, "modes": [{"frequency_cm-1": 105, "symmetry": "Eu", "allowed_in": "infrared", "gruneisen_parameter": 0.4, "slope_cm-1_per_GPa": 0.5, "kinetic_energy_and_motion": "Ca 57%, F 43%"}, {"frequency_cm-1": 111, "symmetry": "Eg", "allowed_in": "Raman", "gruneisen_parameter": 0.2, "slope_cm-1_per_GPa": 0.3, "kinetic_energy_and_motion": "Ca 63%, F 30%"}, {"frequency_cm-1": 142, "symmetry": "Eu", "allowed_in": "infrared", "gruneisen_parameter": 2.2, "slope_cm-1_per_GPa": 3.8, "kinetic_energy_and_motion": "F 71%, Ca 28%"}, {"frequency_cm-1": 148, "symmetry": "Au", "allowed_in": "infrared", "gruneisen_parameter": 2.3, "slope_cm-1_per_GPa": 4.3, "kinetic_energy_and_motion": "F 57%, Ca 39%"}, {"frequency_cm-1": 152, "symmetry": "Eg", "allowed_in": "Raman", "gruneisen_parameter": 1.7, "slope_cm-1_per_GPa": 3.2, "kinetic_energy_and_motion": "Ca 49%, F 49%"}, {"frequency_cm-1": 163, "symmetry": "Eu", "allowed_in": "infrared", "gruneisen_parameter": 0.6, "slope_cm-1_per_GPa": 1.2, "kinetic_energy_and_motion": "Ca 70%, F 29%"}, {"frequency_cm-1": 165, "symmetry": "Eg", "allowed_in": "Raman", "gruneisen_parameter": 2.0, "slope_cm-1_per_GPa": 4.1, "kinetic_energy_and_motion": "F 83%, Ca 17%"}, {"frequency_cm-1": 165, "symmetry": "Au", "allowed_in": "infrared", "gruneisen_parameter": 1.7, "slope_cm-1_per_GPa": 3.4, "kinetic_energy_and_motion": "F 53%, Ca 46%"}, {"frequency_cm-1": 168, "symmetry": "Ag", "allowed_in": "Raman", "gruneisen_parameter": 0.3, "slope_cm-1_per_GPa": 0.6, "kinetic_energy_and_motion": "Ca 69%, F 26%"}, {"frequency_cm-1": 170, "symmetry": "Ag", "allowed_in": "Raman", "gruneisen_parameter": 2.23, "slope_cm-1_per_GPa": 4.7, "kinetic_energy_and_motion": "F 87%"}, {"frequency_cm-1": 181, "symmetry": "Eg", "allowed_in": "Raman", "gruneisen_parameter": 1.62, "slope_cm-1_per_GPa": 3.6, "kinetic_energy_and_motion": "F 52%, Ca 42%"}, {"frequency_cm-1": 189, "symmetry": "Ag", "allowed_in": "Raman", "gruneisen_parameter": 2.04, "slope_cm-1_per_GPa": 4.7, "kinetic_energy_and_motion": "F 57%, Ca 38%"}, {"frequency_cm-1": 191, "symmetry": "Eu", "allowed_in": "infrared", "gruneisen_parameter": 1.73, "slope_cm-1_per_GPa": 4.1, "kinetic_energy_and_motion": "F 72%, Ca 28%; stretches Ca–F"}, {"frequency_cm-1": 192, "symmetry": "Au", "allowed_in": "infrared", "gruneisen_parameter": 2.62, "slope_cm-1_per_GPa": 6.2, "kinetic_energy_and_motion": "F 62%, Ca 35%; stretches Ca–F"}, {"frequency_cm-1": 204, "symmetry": "Ag", "allowed_in": "Raman", "gruneisen_parameter": 1.45, "slope_cm-1_per_GPa": 3.7, "kinetic_energy_and_motion": "Ca 69%, F 25%"}, {"frequency_cm-1": 209, "symmetry": "Au", "allowed_in": "infrared", "gruneisen_parameter": 2.06, "slope_cm-1_per_GPa": 5.3, "kinetic_energy_and_motion": "F 52%, Ca 48%"}, {"frequency_cm-1": 219, "symmetry": "Eg", "allowed_in": "Raman", "gruneisen_parameter": 1.87, "slope_cm-1_per_GPa": 5.0, "kinetic_energy_and_motion": "F 59%, Ca 40%; stretches Ca–F"}, {"frequency_cm-1": 224, "symmetry": "Au", "allowed_in": "infrared", "gruneisen_parameter": 1.22, "slope_cm-1_per_GPa": 3.4, "kinetic_energy_and_motion": "Ca 52%, F 48%"}, {"frequency_cm-1": 227, "symmetry": "Eu", "allowed_in": "infrared", "gruneisen_parameter": 2.49, "slope_cm-1_per_GPa": 7.0, "kinetic_energy_and_motion": "Ca 65%, F 35%; stretches Ca–F"}, {"frequency_cm-1": 237, "symmetry": "Eg", "allowed_in": "Raman", "gruneisen_parameter": 1.47, "slope_cm-1_per_GPa": 4.3, "kinetic_energy_and_motion": "F 75%, Ca 24%"}, {"frequency_cm-1": 238, "symmetry": "Ag", "allowed_in": "Raman", "gruneisen_parameter": 1.71, "slope_cm-1_per_GPa": 5.0, "kinetic_energy_and_motion": "F 94%"}, {"frequency_cm-1": 243, "symmetry": "Eu", "allowed_in": "infrared", "gruneisen_parameter": 1.86, "slope_cm-1_per_GPa": 5.6, "kinetic_energy_and_motion": "F 74%, Ca 21%"}, {"frequency_cm-1": 245, "symmetry": "Au", "allowed_in": "infrared", "gruneisen_parameter": 1.28, "slope_cm-1_per_GPa": 3.9, "kinetic_energy_and_motion": "F 61%, Ca 34%"}, {"frequency_cm-1": 262, "symmetry": "Ag", "allowed_in": "Raman", "gruneisen_parameter": 1.39, "slope_cm-1_per_GPa": 4.5, "kinetic_energy_and_motion": "Ca 52%, F 48%"}, {"frequency_cm-1": 271, "symmetry": "Eu", "allowed_in": "infrared", "gruneisen_parameter": 1.52, "slope_cm-1_per_GPa": 5.1, "kinetic_energy_and_motion": "F 49%, Ca 48%"}, {"frequency_cm-1": 272, "symmetry": "Eg", "allowed_in": "Raman", "gruneisen_parameter": 1.46, "slope_cm-1_per_GPa": 4.9, "kinetic_energy_and_motion": "F 62%, Ca 37%"}, {"frequency_cm-1": 275, "symmetry": "Eu", "allowed_in": "infrared", "gruneisen_parameter": 1.56, "slope_cm-1_per_GPa": 5.3, "kinetic_energy_and_motion": "Ca 59%, F 39%; stretches Ca–F"}, {"frequency_cm-1": 279, "symmetry": "Ag", "allowed_in": "Raman", "gruneisen_parameter": 1.41, "slope_cm-1_per_GPa": 4.8, "kinetic_energy_and_motion": "F 97%"}, {"frequency_cm-1": 281, "symmetry": "Eg", "allowed_in": "Raman", "gruneisen_parameter": 1.74, "slope_cm-1_per_GPa": 6.0, "kinetic_energy_and_motion": "Ca 58%, F 41%; stretches Ca–F"}, {"frequency_cm-1": 282, "symmetry": "Au", "allowed_in": "infrared", "gruneisen_parameter": 1.66, "slope_cm-1_per_GPa": 5.8, "kinetic_energy_and_motion": "F 81%, Ca 19%; stretches Ca–F"}, {"frequency_cm-1": 301, "symmetry": "Eu", "allowed_in": "infrared", "gruneisen_parameter": 1.72, "slope_cm-1_per_GPa": 6.4, "kinetic_energy_and_motion": "F 84%, Ca 16%; stretches Ca–F"}, {"frequency_cm-1": 302, "symmetry": "Au", "allowed_in": "infrared", "gruneisen_parameter": 1.83, "slope_cm-1_per_GPa": 6.8, "kinetic_energy_and_motion": "F 87%; stretches Ca–F"}, {"frequency_cm-1": 303, "symmetry": "Eg", "allowed_in": "Raman", "gruneisen_parameter": 1.51, "slope_cm-1_per_GPa": 5.6, "kinetic_energy_and_motion": "F 64%, Ca 36%"}, {"frequency_cm-1": 318, "symmetry": "Eu", "allowed_in": "infrared", "gruneisen_parameter": 2.21, "slope_cm-1_per_GPa": 8.7, "kinetic_energy_and_motion": "F 71%, Ca 29%; stretches Ca–F"}, {"frequency_cm-1": 326, "symmetry": "Au", "allowed_in": "infrared", "gruneisen_parameter": 1.35, "slope_cm-1_per_GPa": 5.4, "kinetic_energy_and_motion": "F 69%, Ca 29%; stretches Ca–F"}, {"frequency_cm-1": 332, "symmetry": "Ag", "allowed_in": "Raman", "gruneisen_parameter": 1.16, "slope_cm-1_per_GPa": 4.8, "kinetic_energy_and_motion": "F 84%, Ca 16%"}, {"frequency_cm-1": 336, "symmetry": "Au", "allowed_in": "infrared", "gruneisen_parameter": 1.49, "slope_cm-1_per_GPa": 6.2, "kinetic_energy_and_motion": "Ca 69%, F 30%"}, {"frequency_cm-1": 338, "symmetry": "Ag", "allowed_in": "Raman", "gruneisen_parameter": 1.83, "slope_cm-1_per_GPa": 7.6, "kinetic_energy_and_motion": "F 74%, Ca 26%; stretches Ca–F"}, {"frequency_cm-1": 338, "symmetry": "Eg", "allowed_in": "Raman", "gruneisen_parameter": 2.03, "slope_cm-1_per_GPa": 8.5, "kinetic_energy_and_motion": "F 91%; stretches Ca–F"}, {"frequency_cm-1": 348, "symmetry": "Eu", "allowed_in": "infrared", "gruneisen_parameter": 1.8, "slope_cm-1_per_GPa": 7.7, "kinetic_energy_and_motion": "F 83%, Ca 16%; stretches Ca–F"}, {"frequency_cm-1": 357, "symmetry": "Ag", "allowed_in": "Raman", "gruneisen_parameter": 1.35, "slope_cm-1_per_GPa": 5.9, "kinetic_energy_and_motion": "F 60%, Ca 35%; stretches Ca–F"}, {"frequency_cm-1": 367, "symmetry": "Ag", "allowed_in": "Raman", "gruneisen_parameter": 1.51, "slope_cm-1_per_GPa": 6.8, "kinetic_energy_and_motion": "Ca 56%, F 42%"}, {"frequency_cm-1": 372, "symmetry": "Eg", "allowed_in": "Raman", "gruneisen_parameter": 1.82, "slope_cm-1_per_GPa": 8.3, "kinetic_energy_and_motion": "F 82%, Ca 15%; stretches Ca–F"}, {"frequency_cm-1": 426, "symmetry": "Au", "allowed_in": "infrared", "gruneisen_parameter": 1.01, "slope_cm-1_per_GPa": 5.3, "kinetic_energy_and_motion": "F 51%, Ca 45%"}, {"frequency_cm-1": 488, "symmetry": "Eg", "allowed_in": "Raman", "gruneisen_parameter": 1.13, "slope_cm-1_per_GPa": 6.8, "kinetic_energy_and_motion": "O 80%; stretches Ca–O"}, {"frequency_cm-1": 489, "symmetry": "Eu", "allowed_in": "infrared", "gruneisen_parameter": 1.16, "slope_cm-1_per_GPa": 7.0, "kinetic_energy_and_motion": "O 79%; stretches Ca–O"}, {"frequency_cm-1": 497, "symmetry": "Au", "allowed_in": "infrared", "gruneisen_parameter": 1.16, "slope_cm-1_per_GPa": 7.1, "kinetic_energy_and_motion": "O 75%, Ca 18%; stretches Ca–O"}, {"frequency_cm-1": 535, "symmetry": "Ag", "allowed_in": "Raman", "gruneisen_parameter": 1.01, "slope_cm-1_per_GPa": 6.6, "kinetic_energy_and_motion": "O 74%, Ca 21%; stretches Ca–O"}], "bulk_modulus_GPa": 81, "percent_change_of_axes_for_1_percent_of_volume": {"a": 0.32, "c": 0.36}}, "ground_state": {"method": "r²SCAN", "program": "dft", "energy_above_hull_meV_per_atom": 44, "magnetic_order": "none"}, "notes_on_the_results": {"notes": ["A separate calculation of its harmonic spectrum, by frozen waves, found no imaginary mode at its own wavevectors."]}, "run_times": {"this_property": ["r²SCAN relaxation in a fixed cell, 5 runs (25 atoms, 150 k-points): from 12 s (1 step) to 24 s (4 steps) on 16 vCPUs (AMD EPYC), summing to 86 s.", "r²SCAN DFPT Γ-point phonons with their ground state, 3 runs (25 atoms, 24 k-points): 53 to 82 s each on 16 vCPUs (Intel Xeon), summing to 3.3 min.", "Together these used 75 vCPU-minutes."]}}